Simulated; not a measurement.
{"defect": "a vacancy of O", "passivant": "2 F", "place": "0.0 Å into the amorphous HfO₂ from interface 1, amorphous In₂O₃ under amorphous HfO₂", "stack": "amorphous HfO₂ on amorphous In₂O₃", "series": ["the passivants of one O vacancy (at O113, a vacancy of O) in a stack of amorphous HfO₂ on amorphous In₂O₃, by the passivant", "2 F at the O vacancy of amorphous HfO₂ in a stack of amorphous HfO₂ on amorphous In₂O₃, by its depth at interface 1, amorphous In₂O₃ under amorphous HfO₂"], "model": "The clean cell has 250 atoms and is 11.0 × 11.0 Å in the plane. It repeats 14 Å of amorphous In₂O₃ and 12 Å of amorphous HfO₂, with no vacuum. The periodic stack has 14 Å of amorphous In₂O₃ and 12 Å of amorphous HfO₂, with two abrupt interfaces and no hydrogen. Both glasses were melted and quenched together, with walls to keep their cations from mixing, on the learned potential NEP89, and then annealed on the learned potential PET-MAD, while a restraint kept the layers from polarising along the normal. This one was chosen from 8 that r²SCAN relaxed, by their energies, gaps, built-in fields and odd coordinations. r²SCAN aged it by keeping whichever of 420 local disturbances lowered it without ordering the glass further, and relaxed its atoms and its period at a fixed area. It is one model of many possible local structures.", "method": "Plane-wave PAW DFT in our DFT code, with waves that fade out about a cutoff of 510 eV and end at 561, the one k-point (¼, ¼, ¼) and 0.01 eV of Gaussian smearing. The meta-GGA r²SCAN and the screened hybrid HSE06 each relaxed all the atoms, at a fixed lattice. The learned potential PET-MAD, which knows no charge, relaxed 40 starts of the bare defect and 60 with the passivant, and proposed their forms. Rough neutral single points, and then the relaxed states' orbitals, suggested which charges could be stable with the Fermi level between about -0.3 and 3.6 eV on HSE06's scale below. No charge past ±4 was tried, nor past ±2 in a cell that differs from the clean one only by an O atom or an added H. r²SCAN relaxed the likeliest forms, and any that were built by rule, with the charge +2 or 0 when bare and +2, +1 or 0 with the passivant. In each charge that the bare defect or the passivated one held, it also relaxed any new form among the lowest two that another learned potential found from those forms and 32 or more distortions. For the bare and the passivated defect that search had two rounds, whose starts and forms are counted together, repeats included. The second had more and other distortions, and handed up to twice as many forms to r²SCAN. HSE06 relaxed the lowest of them, and further starts. Each charge's lowest state was then solved again with a free spin and a search for lower electronic states. A charge counts only if it stays at the defect, and its periodic images are removed by this study's own solution of Komsa and Pasquarello's model for layered dielectrics. The single points are only of the charges that HSE06 holds. So small a cell can't show a shallow level. A layer's band edges are calculated apart, in the same functional on a k-mesh, and lined up by the potential at its inner atoms. They are the bulk material's, and lack a thin layer's confinement, though a monolayer's are those of the lone sheet. A crystal's have r²SCAN's shift from spin–orbit coupling, which nothing else has, and a glass's lie in the tails of its bands. No energy has vibrations or temperature.", "known_errors": "Against 10 measured activation energies of H₂'s reaction with dangling bonds and of the H's loss, with zero-point terms, HSE06 was 0.35 eV off on average (16% of their size). That missed our marks, but beat predicting no change between like cases. The others' mean misses were: HISS 0.36 eV (17%), r²SCAN 0.39 eV (18%). At the Si and Ge of a channel, its barriers counted from H₂ in the gas were on average 0.33 eV too low (21%), and its energies to free an H atom 0.48 eV too high (18%). Some of the measured barriers count from H₂ dissolved in the oxide, which could move that first error by 0.1 eV (6%) either way. Those are all in Si, SiGe, SiC or SiO₂, and no other material's, passivant's or step's energy was checked. r²SCAN's anharmonic X–H stretches were on average 2.6% from 12 measured ones, some of them on free surfaces. That failed our check, as it did no better between like cases than predicting no change. Against 10 measured levels of dangling bonds at Si and SiC under SiO₂, HSE06 was 0.58 eV off on average (28% of the gap). That failed our check, as it did no better between like cases than predicting no change. On Si its +1/0 levels were on average 0.31 eV too low (28%), and its 0/−1 levels 0.13 eV too high (12%). On SiC those of a C adatom over a second-layer C, which may not be the measured centre, were 2.01 eV too high (62%). Against 46 measured levels of main-group defects in bulk crystals, placed in the middle of such stacks' channels, HSE06 gave a value for 43, and was 0.13 eV off on average (7% of the gap). That missed our marks, but beat predicting no change between like cases. Against 24 measured levels of transition metals placed likewise, HSE06 was 0.18 eV off on average (13% of the gap). That passed our check. Against 9 measured levels in insulators, which are less surely assigned, HSE06 gave a value for 7, and was 0.54 eV off on average (8% of the insulator's calculated gap), mostly too low. That missed our marks, but beat predicting no change between like cases. Against 36 measured valence offsets at insulators, HSE06 was 0.73 eV off on average (36% of their size), mostly too low. That missed our marks, but beat predicting no change between like cases. HSE06's isotropic hyperfine couplings were a median of 22% from 9 measured ones. That missed our marks, but beat predicting no change between like cases. A 4×4 k-mesh moved r²SCAN's formation energies of seven defects by up to 0.03 eV (about 1%) in a stack on Si that is 12 Å wide, and a Si vacancy's by 0.18 eV (about 5%) in one of 11 Å. The search for forms had one round unless the method says two, and it can miss a lower one, above all in a glass. After one round, a harder search put some charge over 0.1 eV lower in r²SCAN in 18 of 70 random defects, by 0.55 eV on average (19% of those formation energies) and up to 1.3. After two, a third round did so in 8 of 50 others, by 0.47 eV on average (23% of those formation energies) and up to 1.0. A state with fewer than two unpaired electrons had our DFT code's light search for lower electronic states, and its standard one lowered none of 180 such states. In 139 defects, VASP's r²SCAN levels on the same structures differed by 0.02 eV on average (0.8% of the first layer's HSE06 gap). In 73 cases drawn at random, a wider search from another seed found a passivated form over 0.1 eV lower in r²SCAN for 21, by up to 3.44 eV (74% of its binding energy). In 69 cases, VASP's r²SCAN binding energy on the same structures differed by 0.03 eV on average (0.5%).", "notes": ["The lone interstitial: In HSE06's charge −1 it brings the new bonds In13–O174, Hf133–F251, Hf136–F251 and Hf140–F251.", "Bare: No vacancy was annealed. An ionic glass can close up around an ionised one, so charge +2 may reach lower forms, which would raise its levels. In two bulk cells of amorphous IGZO, anneals gained 0.5 to 0.9 eV, though much of that may have been the glass's own ageing.", "Bare: None of the other charges that were tried gave HSE06 a deep level in that range. This cell can't show a shallow level.", "Bare: The defect may have further levels in its own layer's wider gap, since a charge whose orbital lies in the bands of amorphous In₂O₃ can't be kept on it here.", "With the passivant: In HSE06 these atoms have left their sites in the clean stack, by up to 1.6 Å: in charge 0, O203. The energies and levels of such a charge include that rearrangement.", "With the passivant: Other charges were tried only in r²SCAN, which gave none that HSE06 took up. This cell can't show a shallow level."], "conventions": "Edges, levels and orbitals count from each functional's own valence edge of amorphous In₂O₃, where that layer comes nearest to the bare defect, though a lone interstitial inside that layer counts from the edge at its own place. A built-in field makes that edge vary with depth, which moves any energy that changes the charge. A binding energy is what it takes to remove the passivant, and a reaction energy is negative where passivation gives energy off. An energy at an edge or at mid-gap has the Fermi level there in amorphous In₂O₃, and each defect in its lowest held charge. Atoms keep their numbers in the clean stack, added ones follow those, and z runs across the layers. Each near atom is at its periodic image nearest the defect, so a bond may cross the cell's edge. An IAO charge is an atom's charge in our DFT code's intrinsic atomic orbitals.", "band_edges_eV": {"HSE06": {"amorphous In₂O₃": {"valence": 0.0, "conduction": 2.04}, "amorphous HfO₂": {"valence": -0.3, "conduction": 5.26}}, "HISS": {"amorphous In₂O₃": {"valence": 0.0, "conduction": 2.96}, "amorphous HfO₂": {"valence": -0.32, "conduction": 6.04}}, "TASK": {"amorphous In₂O₃": {"valence": 0.0, "conduction": 2.02}, "amorphous HfO₂": {"valence": -0.3, "conduction": 5.02}}, "r²SCAN": {"amorphous In₂O₃": {"valence": 0.0, "conduction": 1.12}, "amorphous HfO₂": {"valence": -0.3, "conduction": 4.15}}}, "binding_energy_eV": {"against 2 free F atoms": {"at the valence edge": {"HSE06": 4.72, "HISS": 4.23, "r²SCAN": 6.87}, "at mid-gap": {"HSE06": 6.75, "HISS": 7.19, "r²SCAN": 7.99}, "at the conduction edge": {"HSE06": 8.79, "HISS": 10.15, "r²SCAN": 9.12}}, "against 2 separate atoms of interstitial F, as found at one place 5.1 Å into the amorphous HfO₂": {"at the valence edge, where HSE06 gives that the charge −1": {"HSE06": 3.67, "r²SCAN": 3.66}, "at mid-gap, where HSE06 gives that the charge −1": {"HSE06": 3.67, "r²SCAN": 3.66}, "at the conduction edge, where HSE06 gives that the charge −1": {"HSE06": 3.67, "r²SCAN": 3.66}}}, "reaction_energy_at_mid-gap_eV": {"exchanging atoms with F₂ molecules": {"HSE06": -5.2, "HISS": -5.9, "r²SCAN": -6.28}}, "effect on the gap of amorphous In₂O₃": {"bare, it has the charge +2 across the gap, as a fixed charge or an ionised donor; with the passivant, it is neutral across the gap": ["HSE06", "HISS", "r²SCAN"]}, "lowest_held_charges_as_the_Fermi_level_rises_through_that_gap": {"bare": {"HSE06": ["+2"], "HISS": ["+2"], "TASK": ["+2"], "r²SCAN": ["+2"]}, "passivated": {"HSE06": ["0"], "HISS": ["0"], "r²SCAN": ["0"]}}, "charge_transition_levels_eV": {"bare": "No deep level was found.", "passivated": "No deep level was found."}, "agreement_of_the_functionals": {"spread_of_the_binding_energy_at_mid-gap": "1.24 eV, or 18% of HSE06's binding energy", "all_give_the_reaction_with_the_elements_one_sign": true, "all_give_one_effect_on_the_gap": true}, "bare_at_mid-gap_in_HSE06": [{"charge": "+2", "net_spin_moment_mu_B": 0, "atoms": [{"atom": "Hf156", "bonds_angstrom": {"O235": 1.922, "O126": 2.054, "O203": 2.06, "O55": 2.062, "O243": 2.064}, "iao_charge": 1.52, "iao_charge_in_the_clean_stack": 1.53}, {"atom": "Hf139", "bonds_angstrom": {"O197": 2.011, "O107": 2.041, "O243": 2.085, "O224": 2.11, "O237": 2.112, "O250": 2.603}, "iao_charge": 1.62, "iao_charge_in_the_clean_stack": 1.65}, {"atom": "In21", "bonds_angstrom": {"O220": 2.068, "O104": 2.074, "O225": 2.087, "O130": 2.14, "O89": 2.177}, "iao_charge": 1.2, "iao_charge_in_the_clean_stack": 1.2}, {"atom": "Hf142", "bonds_angstrom": {"O89": 1.994, "O116": 2.03, "O245": 2.095, "O55": 2.145, "O250": 2.145, "O231": 2.214}, "iao_charge": 1.54, "iao_charge_in_the_clean_stack": 1.6}, {"atom": "In2", "bonds_angstrom": {"O54": 2.101, "O67": 2.116, "O223": 2.131, "O73": 2.256, "O216": 2.326, "O122": 2.351}, "iao_charge": 1.26, "iao_charge_in_the_clean_stack": 1.25}, {"atom": "O79", "bonds_angstrom": {"In8": 2.098, "In48": 2.108, "In4": 2.143}, "bond_angles_degrees": [100.9, 104.1, 128.0], "iao_charge": -0.82, "iao_charge_in_the_clean_stack": -0.79}, {"atom": "In8", "bonds_angstrom": {"O57": 2.088, "O79": 2.098, "O112": 2.227, "O64": 2.355, "O96": 2.373, "O115": 2.393}, "iao_charge": 1.24, "iao_charge_in_the_clean_stack": 1.21}, {"atom": "O239", "bonds_angstrom": {"In11": 2.055, "In44": 2.135, "In5": 2.144}, "bond_angles_degrees": [95.6, 117.2, 122.5], "iao_charge": -0.84, "iao_charge_in_the_clean_stack": -0.82}], "distances_across_the_defect_angstrom": {"Hf156–Hf142": 3.42, "Hf156–Hf139": 3.92, "In21–Hf142": 3.94, "Hf156–In21": 4.05, "Hf139–Hf142": 4.11, "Hf139–In21": 4.28}, "new_bonds_angstrom": {"In2–O216": 2.33, "In8–O64": 2.36, "In13–O174": 2.42, "In17–O57": 2.35, "In38–O126": 2.24, "In38–O225": 2.36, "Hf139–O250": 2.6}, "broken_bonds_angstrom": {"In2–O79": 3.05, "In8–O239": 2.99, "In17–O126": 2.84, "In46–O225": 3.38}, "largest_move_of_a_host_atom_angstrom": {"within 5 Å": 0.64}, "included_correction_for_periodic_images_eV": 0.14}], "passivated_in_HSE06": [{"charge": "0", "net_spin_moment_mu_B": 0, "atoms": [{"atom": "F251", "bonds_angstrom": {"Hf139": 2.167, "Hf156": 2.236, "Hf142": 2.368, "In21": 2.383}, "bond_angles_degrees": [98.7, 100.0, 106.3, 109.0, 113.3, 128.9], "iao_charge": -0.46}, {"atom": "F252", "bonds_angstrom": {"Hf156": 2.214, "In17": 2.217, "Hf147": 2.56}, "bond_angles_degrees": [96.0, 96.7, 102.6], "iao_charge": -0.51}, {"atom": "Hf156", "bonds_angstrom": {"O235": 1.977, "O126": 2.064, "O243": 2.084, "O55": 2.117, "O203": 2.144, "F252": 2.214, "F251": 2.236}, "iao_charge": 1.57, "iao_charge_in_the_clean_stack": 1.53}, {"atom": "Hf139", "bonds_angstrom": {"O197": 1.947, "O237": 2.034, "O107": 2.083, "F251": 2.167, "O243": 2.29, "O220": 2.439, "O250": 2.442}, "iao_charge": 1.65, "iao_charge_in_the_clean_stack": 1.65}, {"atom": "In21", "bonds_angstrom": {"O225": 2.08, "O104": 2.123, "O130": 2.136, "O220": 2.142, "O89": 2.177, "F251": 2.383}, "iao_charge": 1.22, "iao_charge_in_the_clean_stack": 1.2}, {"atom": "Hf142", "bonds_angstrom": {"O89": 2.056, "O55": 2.115, "O245": 2.141, "O231": 2.149, "O116": 2.167, "O250": 2.18, "F251": 2.368}, "iao_charge": 1.61, "iao_charge_in_the_clean_stack": 1.6}, {"atom": "In2", "bonds_angstrom": {"O223": 2.088, "O67": 2.094, "O54": 2.111, "O122": 2.302, "O73": 2.319, "O216": 2.353}, "iao_charge": 1.26, "iao_charge_in_the_clean_stack": 1.25}, {"atom": "O79", "bonds_angstrom": {"In8": 2.116, "In48": 2.138, "In4": 2.181}, "bond_angles_degrees": [104.1, 106.8, 118.1], "iao_charge": -0.81, "iao_charge_in_the_clean_stack": -0.79}], "distances_across_the_defect_angstrom": {"Hf156–Hf142": 3.53, "Hf156–Hf139": 3.58, "In21–Hf142": 3.6, "Hf139–In21": 3.64, "Hf139–Hf142": 3.79, "Hf156–In21": 4.17}, "new_bonds_angstrom": {"In2–O216": 2.35, "In13–O174": 2.19, "In17–F252": 2.22, "In21–F251": 2.38, "In29–O116": 2.44, "In51–O61": 2.33, "Hf139–O220": 2.44, "Hf139–O250": 2.44, "Hf139–F251": 2.17, "Hf142–F251": 2.37, "Hf144–O203": 2.11, "Hf147–F252": 2.56, "Hf156–F251": 2.24, "Hf156–F252": 2.21, "Hf169–O218": 2.81}, "broken_bonds_angstrom": {"In2–O79": 2.87, "In13–O90": 3.09, "In17–O203": 3.33, "In24–O61": 3.19, "In39–O109": 2.82, "In51–O83": 2.82, "O129–Hf131": 3.38, "Hf139–O224": 3.32, "Hf166–O197": 3.13, "Hf169–O183": 3.42}, "largest_move_of_a_host_atom_angstrom": {"within 5 Å": 1.58, "beyond": 0.68}, "included_correction_for_periodic_images_eV": 0.0, "near_atoms_angstrom": {"F251": [0.69, -0.45, 0.0], "F252": [-1.66, 0.58, -0.09], "Hf156": [-0.9, -0.68, 1.56], "Hf139": [1.45, 1.58, 0.06], "O243": [0.24, 1.03, 1.93], "O220": [0.64, 1.06, -2.19], "In21": [0.62, -1.08, -2.29], "O126": [-1.75, -1.96, 0.19], "O55": [0.41, -2.32, 1.79], "O237": [0.07, 2.96, -0.51], "O89": [1.36, -2.66, -0.98], "Hf142": [2.25, -2.06, 0.77], "O250": [3.16, -0.15, 0.26], "In17": [-2.84, -0.86, -1.29], "In3": [-1.12, 2.24, -2.09], "O225": [-1.35, -1.58, -2.7], "O203": [-2.95, -0.19, 1.98], "O190": [-1.95, 2.6, 1.69], "O130": [2.69, -0.56, -2.47], "O245": [2.59, -0.93, 2.56], "O197": [2.77, 2.23, 1.33], "O235": [-1.01, -1.07, 3.5], "O120": [-2.62, 0.82, -2.7], "O107": [2.8, 2.51, -1.22], "O185": [-2.93, 2.69, -0.79], "Hf147": [-3.65, 1.57, 1.18], "O102": [-4.52, 0.33], "O104": [1.07, -2.23, -4.03], "O116": [4.2, -2.67, 0.06], "O231": [2.87, -3.6, 2.14], "In8": [-5.27, -2.93, -4.77], "In48": [-3.29, -1.48, -7.14], "O79": [-4.24, -3.32, -6.58], "In4": [-2.61, -4.77, -6.54], "O73": [3.34, -1.11, -8.73], "O223": [3.67, -3.72, -8.0], "O67": [-4.81, -0.76, -8.39], "O122": [-3.58, -2.79, -9.26], "In2": [5.17, -2.53, -8.83], "O54": [5.26, -4.23, -10.08], "O216": [5.23, -1.52, -10.96]}}], "higher_forms_with_the_passivant": {"charge 0": {"HSE06": [{"eV_higher": 0.06, "net_spin_moment_mu_B": 0, "new_bonds_angstrom": {"In13–O174": 2.13, "In17–F252": 2.2, "In21–F251": 2.34, "Hf139–F251": 2.2, "Hf144–O203": 2.11, "Hf147–F252": 2.36, "Hf156–F251": 2.37, "Hf156–F252": 2.23}, "broken_bonds_angstrom": {"In13–O90": 3.2, "In17–O203": 3.36, "In24–O174": 2.67, "O129–Hf131": 3.36, "Hf169–O183": 3.08}}], "r²SCAN": [{"eV_higher": 0.05, "net_spin_moment_mu_B": 0, "new_bonds_angstrom": {"In13–O174": 2.15, "In17–F252": 2.2, "In21–F251": 2.32, "Hf139–O250": 2.51, "Hf139–F251": 2.24, "Hf144–O203": 2.11, "Hf147–F252": 2.35, "Hf156–F251": 2.32, "Hf156–F252": 2.23}, "broken_bonds_angstrom": {"In13–O90": 3.1, "In17–O203": 3.36, "O129–Hf131": 3.33, "Hf169–O183": 3.05}}, {"eV_higher": 0.15, "net_spin_moment_mu_B": 0, "new_bonds_angstrom": {"In17–F252": 2.3, "In21–F252": 2.27, "Hf139–F251": 2.17, "Hf142–F251": 2.19, "Hf156–F251": 2.43, "Hf156–F252": 2.3}}, {"eV_higher": 0.89, "net_spin_moment_mu_B": 0, "new_bonds_angstrom": {"In2–O216": 2.35, "In8–O64": 2.32, "In13–O174": 2.48, "In17–O57": 2.39, "In20–F252": 2.31, "In21–F252": 2.2, "In38–O225": 2.28, "In46–F252": 2.18, "In48–O122": 2.39, "Hf139–F251": 2.23, "Hf156–F251": 2.24}, "broken_bonds_angstrom": {"In2–O79": 2.98, "In8–O239": 2.93, "In17–O126": 2.75, "In46–O225": 3.41}}, {"eV_higher": 0.99, "net_spin_moment_mu_B": 0, "new_bonds_angstrom": {"In21–F251": 2.33, "In38–F252": 2.37, "Hf139–F251": 2.22, "Hf142–F252": 2.16, "Hf145–F252": 2.22, "Hf156–F251": 2.25}}]}}, "charges_tried_and_not_held_with_the_passivant": {"r²SCAN": {"+2": "a hole lay in the stack's own filled states, wholly or in part", "+1": "the charge or a change of bonds went elsewhere in the stack"}}, "run_times": ["r²SCAN relaxation in our DFT code, 35 runs (249 to 251 atoms): 114 to 1,240 s each on 16 vCPUs (AMD EPYC, Intel Xeon).", "search of the defect's forms with the learned potential PET-MAD, 6 runs (249 to 251 atoms): 176 to 718 s each on 16 vCPUs (AMD EPYC, Intel Xeon).", "r²SCAN single point with a search for lower states in our DFT code, 5 runs (249 to 251 atoms): 163 to 297 s each on 32 vCPUs (AMD EPYC, Intel Xeon).", "r²SCAN rough single points on the proposed forms in our DFT code, 16 runs (249 to 251 atoms): 85 to 326 s each on 16 vCPUs (AMD EPYC, Intel Xeon).", "relaxations with a learned potential, and not DFT, 6 runs (249 to 251 atoms): 7 to 19 s each on one shared H100.", "HSE06 relaxation in our DFT code, 6 runs (249 to 251 atoms): 19 to 41 s each on one H200.", "HSE06 single point with a search for lower states in our DFT code, 4 runs (249 to 251 atoms): 54 to 56 s each on one H200.", "HISS single point with a search for lower states in our DFT code, 3 runs (249 to 251 atoms): 71 to 97 s each on one H200.", "TASK single point with a search for lower states in our DFT code, 2 runs (249 to 250 atoms): 154 to 264 s each on 32 vCPUs (AMD EPYC, Intel Xeon)."]}